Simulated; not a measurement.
{"formula": "Sr3GdCoO6", "space_group": "R-3c", "property": "relaxed structure and formation energy", "method": {"name": "r²SCAN+U (U = 2.3 eV on Co)", "program": "dft", "known_error": "On oxides and halides with a U in our tests, it missed measured formation enthalpies by 0.03 eV per atom and volumes by 1% on average. Its competing phases and elements may have used any of our builds. Put on one zero, their energies agreed within 0.13 meV per atom in nine of ten, but about one magnetic run in fifty ended in another state."}, "notes": ["A learned potential took the relaxation's first steps, and DFT finished it. No distortion of lower symmetry was looked for, except any that an order of spins or orbitals brings, so the crystal may be unstable against one.", "The hull is built from a list of measured and predicted phases of these elements, in the same method. Most of those were relaxed by a learned potential and then loosely by DFT, which in a few left the potential's cell as it was.", "The energies of the metals with a U, and of O₂, F₂ and Cl₂, each have a shift that is fitted to measured formation enthalpies.", "Our list of phases has no other structure of this formula, so none was compared.", "In our tests on oxides, the gap in r²SCAN with a U missed measured ones by 0.5 eV on average, and was about as often too wide as too narrow.", "r²SCAN+U can choose the wrong magnetic order, or give one to a crystal that really has none."], "caution": "Some of these results are doubtful; see the notes after them.", "values": {"formation_energy_eV_per_atom": -2.85, "energy_above_hull_meV_per_atom": 0, "band_gap_eV": 2.83, "gap_is_direct": false, "least_direct_gap_eV": 2.84, "density_g_per_cm3": 6.24, "volume_Å3_per_atom": 13.91, "magnetic_order": "ferromagnetic", "kind_of_order_is_decided_in_this_method": false, "net_moment_μB_per_formula_unit": 7.0, "dimensions_of_bonding": 3, "is_polar": false, "nearest_neighbours_Å": {"Co–O": 2.0, "Gd–O": 2.28, "Sr–O": 2.58}, "neighbours": {"Sr": "8 O at 2.58 to 2.70 Å", "Gd": "6 O at 2.28 Å [distorted GdO₆ trigonal prism]", "Co": "6 O at 2.00 Å [CoO₆ octahedron]", "O": "1 Co at 2.00 Å, 1 Gd at 2.28 Å and 4 Sr at 2.58 to 2.70 Å"}, "shortest_distances_of_other_pairs_Å": {"Gd–Co": 2.81, "Sr–Co": 3.22, "Sr–Gd": 3.58, "Sr–Sr": 3.6}, "lowest_mixture_of_other_formulas": [{"formula": "Sr3Co2O6", "space_group": "R-3c", "share_of_atoms": 0.5, "formation_energy_eV_per_atom": -2.286, "structure_is_from": "the Materials Project"}, {"formula": "SrGd2O4", "space_group": "Pnma", "share_of_atoms": 0.318, "formation_energy_eV_per_atom": -3.594, "structure_is_from": "the Materials Project"}, {"formula": "SrO", "space_group": "Fm-3m", "share_of_atoms": 0.182, "formation_energy_eV_per_atom": -3.05, "structure_is_from": "the Materials Project"}], "energy_above_that_mixture_meV_per_atom": -9}, "structure": {"cell": {"a": 9.707, "c": 11.252}, "sites": [["Sr", "18e", 0.3692, 0, 0.25], ["Gd", "6a", 0, 0, 0.25], ["Co", "6b", 0, 0, 0], ["O", "36f", 0.0218, 0.1751, 0.3945]], "relaxed_in": "r²SCAN+U (U = 2.3 eV on Co)", "before_relaxation": {"source": "a guess, made by putting other elements into another crystal's structure, and relaxing or resizing it with learned potentials", "space_group": "R-3c", "cell": {"a": 9.719, "c": 11.226}, "sites": [["Sr", "18e", 0.3692, 0, 0.25], ["Gd", "6a", 0, 0, 0.25], ["Co", "6b", 0, 0, 0], ["O", "36f", 0.0212, 0.1741, 0.3947]]}}, "notes_on_the_results": {"notes": ["The lowest orders that were compared lie within 1 meV per magnetic atom of each other, so in this method the crystal would order only below about 10 K, if at all, unless other pairs of spins couple more strongly.", "Through its 8 O, Sr shares faces with 4 Sr and 2 Co, edges with 4 Sr and 3 Gd, and corners with 4 Sr, 2 Gd and 2 Co. Through its 6 O, Gd shares faces with 2 Co, edges with 9 Sr, and corners with 6 Sr. Through its 6 O, Co shares faces with 6 Sr and 2 Gd, and corners with 6 Sr.", "The formation energy is relative to fcc Sr (ferromagnetic in r²SCAN, unlike the real metal; the moments lower that metal by about 8 meV per Sr atom), ferromagnetic hcp Gd, Co's fitted energy and O₂'s fitted energy.", "The relaxed crystal is itself among the listed phases, one built by analogy with a form of Sr₃GdRhO₆.", "The magnetic order is undecided, since the lowest states are too close to rank with confidence.", "Occupations of the d shells' natural orbitals, out of 1 for each spin, with U = 2.3 eV on Co: Co, majority 1.00 × 2, 0.98, 0.34 × 2 and minority 1.00 × 2, 0.98, 0.33 × 2.", "The band gap runs from the top of the valence bands at Γ in the majority spin to the bottom of the conduction bands at Γ in the other. The least direct gap within one spin lies at Γ."]}, "run_times": {"relaxation_and_ground_state": ["The learned potential PET-OMat, first guess at the structure, which DFT may not use (22 atoms): 8 s on 4 vCPUs (AMD EPYC).", "r²SCAN+U single point, 5 runs (22 atoms, 32 k-points, spin-polarised): from 26 s to 42 s (light settings) on 4 vCPUs (Intel Xeon), summing to 2.8 min.", "r²SCAN+U single point, 12 runs (spin-polarised): from 7 s (22 atoms, 108 k-points, light settings) to 3.4 min (44 atoms, 64 k-points) on 16 vCPUs, summing to 7.5 min.", "r²SCAN+U search for the lowest filling of the orbitals, 2 runs (22 atoms, spin-polarised, light settings): 9.1 min (2×2×2 k-mesh) and 9.6 min (3×3×3 k-mesh) on 4 vCPUs (Intel Xeon).", "r²SCAN+U relaxation (22 atoms, 32 k-points, spin-polarised, 5 steps): 19 s on 16 vCPUs (Intel Xeon).", "r²SCAN+U single point with band energies, 2 runs (22 atoms, 128 k-points, spin-polarised): 25 s (bands at 15 k-points) and 42 s (bands at 42 k-points) on 16 vCPUs (Intel Xeon).", "Together these used 3.8 vCPU-hours."]}}